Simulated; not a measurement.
{"formula": "VPd6Au", "space_group": "P4/mmm", "property": "magnetic moments under pressure", "method": {"name": "r²SCAN, from cells of slightly less and more volume with the shape and atoms relaxed, at 0 K", "program": "dft", "known_error": "In our tests of r²SCAN on three strongly magnetic metals, the net moment's fall with pressure was within 12% of the measured one in two of them, but three times too small in YFe₂, and in 29 crystals whose d ln m/d ln V was 1 or more, another meta-GGA found no magnetic order in half, and typically differed by a factor of two in the rest."}, "notes": ["The values leave out spin–orbit coupling.", "The remaining notes are on the crystal's structure and ground state.", "r²SCAN can give a metal moments that are too large, or that the real one lacks, and can choose the wrong order."], "structure": {"cell": {"a": 3.899, "c": 7.885}, "sites": [["V", "1a", 0, 0, 0], ["Pd", "1c", 0.5, 0.5, 0], ["Pd", "1d", 0.5, 0.5, 0.5], ["Pd", "4i", 0, 0.5, 0.2366], ["Au", "1b", 0, 0, 0.5]], "relaxed_in": "r²SCAN", "starting_structure": "a calculated one from the Alexandria database"}, "values": {"log_moment_slope_with_log_volume": 3.02, "hydrostatic_bulk_modulus_GPa": 181}, "ground_state": {"method": "r²SCAN", "program": "dft", "energy_above_hull_meV_per_atom": 0, "magnetic_order": "antiferromagnetic"}, "notes_on_the_results": {"notes": ["With 2% less and more volume (steps of 0.02 in ln V), and the shape and atoms relaxed, in the same magnetic order, the pressure changes by +3.82 and −3.42 GPa, which is a bulk modulus of 181 GPa. Each 1% of volume changes a by 0.31% and c by 0.37%.", "The integral of the spin density's size, which is 0.22 μB per atom, changes by −6.16% when squeezed and by +5.90% when stretched, so d ln m/d ln V is 3.02."]}, "run_times": {"this_property": ["r²SCAN relaxation in a fixed cell, 7 runs (16 atoms, 392 k-points, spin-polarised): from 18 s (1 step) to 72 s (3 steps) on 16 vCPUs, summing to 5.0 min."]}}